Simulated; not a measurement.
{"formula": "EuBiVO5", "space_group": "P-1", "property": "Bader charges", "method": {"name": "r²SCAN, with Bader's analysis of the density", "program": "our DFT code", "known_error": "In our tests on over 100 crystals, our DFT code's and VASP's mean charges of an element differed by 0.01 e in the median, and by about 0.3 e at most, in perchlorates, where our DFT code's match a calculation with all the electrons."}, "notes": ["Sites are numbered by element in the order of the structure's list, and are given only where an element's atoms differ by 0.05 e or more.", "A Bader charge is not an oxidation state: in a salt it's usually smaller, and in an alloy it also counts how the atoms share the space.", "Our own script averages the atoms' charges, and gives any maximum of the density on a bond between two like atoms of a non-metal or metalloid to those atoms.", "Electrons between the atoms, as in an electride, count as an atom's unless the density has a maximum there.", "The values leave out spin–orbit coupling.", "The remaining notes are on the crystal's structure and ground state.", "r²SCAN can make the volume of a compound of divalent Eu 5% too small.", "r²SCAN can choose the wrong magnetic order in a metal."], "caution": "The crystal's structure or ground state is in some doubt; see the notes after the results.", "structure": {"cell": {"a": 5.729, "b": 6.984, "c": 7.125, "alpha": 104.33, "beta": 111.44, "gamma": 99.31}, "sites": [["Eu", "2i", 0.1847, 0.1089, 0.3278], ["Bi", "2i", 0.4136, 0.7446, 0.972], ["V", "2i", 0.1869, 0.6577, 0.3783], ["O", "2i", 0.0492, 0.4042, 0.2119], ["O", "2i", 0.0439, 0.2181, 0.6183], ["O", "2i", 0.2536, 0.9972, 0.9669], ["O", "2i", 0.3929, 0.6745, 0.6339], ["O", "2i", 0.3917, 0.8106, 0.3072]], "relaxed_in": "r²SCAN", "starting_structure": "a calculated one from the Open Quantum Materials Database"}, "values": {"mean_charges_e": {"Eu": 1.8, "Bi": 1.93, "V": 2.19, "O": -1.19}, "charges_of_unlike_sites_e": {"O1": -1.16, "O2": -1.13, "O3": -1.26, "O4": -1.17, "O5": -1.2}, "mean_basin_volumes_Å3": {"Eu": 17.1, "Bi": 20.8, "V": 7.8, "O": 15.5}}, "ground_state": {"method": "r²SCAN", "program": "our DFT code", "energy_above_hull_meV_per_atom": 0, "magnetic_order": "ferromagnetic", "kind_of_order_is_decided_in_this_method": false}, "notes_on_the_results": {"notes": ["The remaining notes are on the crystal's structure and ground state.", "The magnetic order is undecided, since the lowest states are too close to rank with confidence.", "r²SCAN puts europium's filled 4f states too high, which often closes a gap, and then makes its magnetic order unreliable. In that functional the crystal's electrons nearly fill whole bands, so the real one may well be a semiconductor.", "Spin–orbit coupling takes the ground state's density of states at the Fermi level from 0.42 to 0.67 per eV per atom. So large a change may come from a sharp peak, and is then unreliable."]}, "run_times": {"this_property": ["Our DFT code, r²SCAN single point with Bader charges (16 atoms, 396 k-points, spin-polarised): 3.9 min on 16 vCPUs (Intel Xeon)."]}}